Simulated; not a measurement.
{"formula": "CsSc(SeO3)2", "space_group": "Pnma", "property": "infrared spectrum", "method": {"name": "r²SCAN, from the harmonic vibrations at Γ and the Born charges", "program": "dft", "known_error": "In our tests of r²SCAN on 200 measured infrared and Raman lines of 41 crystals, half of the frequencies were within 1.6% and nine in ten within 7%, soft ones worst, but no intensity was compared with a measurement."}, "notes": ["By symmetry, the optical modes are 18Ag + 12B1g + 18B2g + 12B3g, seen in Raman spectra alone; 17B1u + 11B2u + 17B3u, seen in infrared spectra alone; and 12Au, seen in neither.", "Only a few kinds of bond are examined in naming a mode's motion, so it may also stretch others.", "The lines are at their harmonic, transverse frequencies. Stability away from Γ wasn't calculated. Intensities are areas, averaged over directions and for a mole of the formula as it's written. A relative one has the largest as 100, and is null where symmetry forbids the line. Brackets give the direction of the field that is absorbed. Only the main shares of the kinetic energy are given.", "The remaining notes are on the crystal's structure and ground state.", "The gap in r²SCAN is typically 20 to 30% too narrow, by our tests."], "caution": "Some of these results are doubtful; see the notes after them.", "values": {"infrared_active_lines": 45, "strongest_line_cm-1": 698, "its_intensity_km_per_mol": 1549, "total_intensity_km_per_mol": 7328, "highest_polar_longitudinal_frequency_cm-1": 893, "lines": [{"frequency_cm-1": 11, "symmetry": "B3u (∥ a)", "relative_intensity": 0, "raman_active": false, "kinetic_energy": "O 41%, Cs 25%, Se 22%"}, {"frequency_cm-1": 24, "symmetry": "B1g", "relative_intensity": null, "raman_active": true, "kinetic_energy": "O 98%", "motion": "turns SeO₃ groups"}, {"frequency_cm-1": 27, "symmetry": "B2g", "relative_intensity": null, "raman_active": true, "kinetic_energy": "O 66%, Sc 19%", "motion": "turns SeO₃ groups"}, {"frequency_cm-1": 42, "symmetry": "Au", "relative_intensity": null, "raman_active": false, "kinetic_energy": "Cs 81%"}, {"frequency_cm-1": 43, "symmetry": "B3g", "relative_intensity": null, "raman_active": true, "kinetic_energy": "Cs 73%"}, {"frequency_cm-1": 45, "symmetry": "Ag", "relative_intensity": null, "raman_active": true, "kinetic_energy": "Cs 33%, Se 31%, O 24%"}, {"frequency_cm-1": 48, "symmetry": "B1g", "relative_intensity": null, "raman_active": true, "kinetic_energy": "Cs 97%"}, {"frequency_cm-1": 49, "symmetry": "B1u (∥ c)", "relative_intensity": 0, "raman_active": false, "kinetic_energy": "Cs 70%, Se 18%"}, {"frequency_cm-1": 52, "symmetry": "Au", "relative_intensity": null, "raman_active": false, "kinetic_energy": "O 82%", "motion": "turns SeO₃ groups"}, {"frequency_cm-1": 56, "symmetry": "B2u (∥ b)", "relative_intensity": 0, "raman_active": false, "kinetic_energy": "O 57%, Se 33%"}, {"frequency_cm-1": 56, "symmetry": "Ag", "relative_intensity": null, "raman_active": true, "kinetic_energy": "Cs 78%"}, {"frequency_cm-1": 57, "symmetry": "B2u (∥ b)", "relative_intensity": 1, "raman_active": false, "kinetic_energy": "Cs 60%, Se 18%, O 18%"}, {"frequency_cm-1": 59, "symmetry": "B2g", "relative_intensity": null, "raman_active": true, "kinetic_energy": "Cs 96%"}, {"frequency_cm-1": 59, "symmetry": "B1u (∥ c)", "relative_intensity": 0, "raman_active": false, "kinetic_energy": "Cs 45%, Se 33%, O 19%"}, {"frequency_cm-1": 60, "symmetry": "B3g", "relative_intensity": null, "raman_active": true, "kinetic_energy": "O 55%, Cs 23%, Se 21%"}, {"frequency_cm-1": 61, "symmetry": "B3u (∥ a)", "relative_intensity": 1, "raman_active": false, "kinetic_energy": "Cs 69%, Se 16%"}, {"frequency_cm-1": 62, "symmetry": "Au", "relative_intensity": null, "raman_active": false, "kinetic_energy": "Se 60%, O 26%", "motion": "shifts SeO₃ groups"}, {"frequency_cm-1": 66, "symmetry": "Ag", "relative_intensity": null, "raman_active": true, "kinetic_energy": "Cs 66%, Se 20%"}, {"frequency_cm-1": 69, "symmetry": "B2g", "relative_intensity": null, "raman_active": true, "kinetic_energy": "Cs 89%"}, {"frequency_cm-1": 73, "symmetry": "B3u (∥ a)", "relative_intensity": 0, "raman_active": false, "kinetic_energy": "Cs 61%, O 29%"}, {"frequency_cm-1": 82, "symmetry": "B3g", "relative_intensity": null, "raman_active": true, "kinetic_energy": "O 48%, Se 34%, Sc 15%"}, {"frequency_cm-1": 83, "symmetry": "B1g", "relative_intensity": null, "raman_active": true, "kinetic_energy": "Se 58%, O 32%", "motion": "shifts SeO₃ groups"}, {"frequency_cm-1": 92, "symmetry": "B1u (∥ c)", "relative_intensity": 2, "raman_active": false, "kinetic_energy": "Cs 49%, Se 27%, O 16%"}, {"frequency_cm-1": 97, "symmetry": "Ag", "relative_intensity": null, "raman_active": true, "kinetic_energy": "Se 39%, O 28%, Cs 18%", "motion": "shifts SeO₃ groups"}, {"frequency_cm-1": 99, "symmetry": "B2g", "relative_intensity": null, "raman_active": true, "kinetic_energy": "Se 58%, O 31%", "motion": "shifts SeO₃ groups"}, {"frequency_cm-1": 102, "symmetry": "Au", "relative_intensity": null, "raman_active": false, "kinetic_energy": "Se 55%, O 41%", "motion": "shifts SeO₃ groups"}, {"frequency_cm-1": 107, "symmetry": "B3g", "relative_intensity": null, "raman_active": true, "kinetic_energy": "O 76%, Se 23%", "motion": "turns SeO₃ groups"}, {"frequency_cm-1": 112, "symmetry": "B2g", "relative_intensity": null, "raman_active": true, "kinetic_energy": "Se 68%, O 30%", "motion": "shifts SeO₃ groups"}, {"frequency_cm-1": 113, "symmetry": "B1g", "relative_intensity": null, "raman_active": true, "kinetic_energy": "Se 54%, O 39%", "motion": "shifts SeO₃ groups"}, {"frequency_cm-1": 115, "symmetry": "Ag", "relative_intensity": null, "raman_active": true, "kinetic_energy": "Se 70%, O 30%", "motion": "shifts SeO₃ groups"}, {"frequency_cm-1": 117, "symmetry": "B2u (∥ b)", "relative_intensity": 3, "raman_active": false, "kinetic_energy": "O 87%", "motion": "turns SeO₃ groups"}, {"frequency_cm-1": 120, "symmetry": "B3u (∥ a)", "relative_intensity": 0, "raman_active": false, "kinetic_energy": "Se 54%, O 33%", "motion": "shifts SeO₃ groups"}, {"frequency_cm-1": 125, "symmetry": "B1u (∥ c)", "relative_intensity": 0, "raman_active": false, "kinetic_energy": "Se 63%, O 28%", "motion": "shifts SeO₃ groups"}, {"frequency_cm-1": 127, "symmetry": "B1g", "relative_intensity": null, "raman_active": true, "kinetic_energy": "O 79%, Se 20%", "motion": "turns SeO₃ groups"}, {"frequency_cm-1": 129, "symmetry": "B3g", "relative_intensity": null, "raman_active": true, "kinetic_energy": "O 80%, Se 20%", "motion": "turns SeO₃ groups"}, {"frequency_cm-1": 134, "symmetry": "B3u (∥ a)", "relative_intensity": 0, "raman_active": false, "kinetic_energy": "Se 60%, O 32%", "motion": "shifts SeO₃ groups"}, {"frequency_cm-1": 135, "symmetry": "B2g", "relative_intensity": null, "raman_active": true, "kinetic_energy": "Se 66%, O 25%", "motion": "shifts SeO₃ groups"}, {"frequency_cm-1": 146, "symmetry": "B1u (∥ c)", "relative_intensity": 1, "raman_active": false, "kinetic_energy": "Se 68%, O 22%", "motion": "shifts SeO₃ groups"}, {"frequency_cm-1": 146, "symmetry": "Ag", "relative_intensity": null, "raman_active": true, "kinetic_energy": "Se 68%, O 26%", "motion": "shifts SeO₃ groups"}, {"frequency_cm-1": 149, "symmetry": "B2u (∥ b)", "relative_intensity": 0, "raman_active": false, "kinetic_energy": "O 77%, Se 22%", "motion": "turns SeO₃ groups"}, {"frequency_cm-1": 154, "symmetry": "B3g", "relative_intensity": null, "raman_active": true, "kinetic_energy": "O 75%, Se 25%"}, {"frequency_cm-1": 166, "symmetry": "B2g", "relative_intensity": null, "raman_active": true, "kinetic_energy": "Se 69%, O 23%", "motion": "shifts SeO₃ groups"}, {"frequency_cm-1": 169, "symmetry": "B3u (∥ a)", "relative_intensity": 0, "raman_active": false, "kinetic_energy": "Se 69%, O 29%", "motion": "shifts SeO₃ groups"}, {"frequency_cm-1": 180, "symmetry": "Au", "relative_intensity": null, "raman_active": false, "kinetic_energy": "O 96%", "motion": "turns SeO₃ groups"}, {"frequency_cm-1": 187, "symmetry": "B1u (∥ c)", "relative_intensity": 0, "raman_active": false, "kinetic_energy": "O 86%", "motion": "turns SeO₃ groups"}, {"frequency_cm-1": 192, "symmetry": "B2u (∥ b)", "relative_intensity": 0, "raman_active": false, "kinetic_energy": "O 90%", "motion": "turns SeO₃ groups"}, {"frequency_cm-1": 201, "symmetry": "Ag", "relative_intensity": null, "raman_active": true, "kinetic_energy": "O 74%, Se 22%", "motion": "turns SeO₃ groups"}, {"frequency_cm-1": 219, "symmetry": "B1g", "relative_intensity": null, "raman_active": true, "kinetic_energy": "O 99%", "motion": "turns SeO₃ groups"}, {"frequency_cm-1": 219, "symmetry": "Au", "relative_intensity": null, "raman_active": false, "kinetic_energy": "O 89%", "motion": "turns SeO₃ groups"}, {"frequency_cm-1": 229, "symmetry": "B2u (∥ b)", "relative_intensity": 4, "raman_active": false, "kinetic_energy": "O 87%", "motion": "turns SeO₃ groups"}, {"frequency_cm-1": 234, "symmetry": "Au", "relative_intensity": null, "raman_active": false, "kinetic_energy": "O 92%", "motion": "turns SeO₃ groups"}, {"frequency_cm-1": 234, "symmetry": "Ag", "relative_intensity": null, "raman_active": true, "kinetic_energy": "O 66%, Sc 17%, Se 16%"}, {"frequency_cm-1": 237, "symmetry": "B2g", "relative_intensity": null, "raman_active": true, "kinetic_energy": "O 79%, Sc 18%"}, {"frequency_cm-1": 253, "symmetry": "B1u (∥ c)", "relative_intensity": 2, "raman_active": false, "kinetic_energy": "O 66%, Sc 24%", "motion": "turns SeO₃ groups"}, {"frequency_cm-1": 258, "symmetry": "B1g", "relative_intensity": null, "raman_active": true, "kinetic_energy": "Sc 61%, O 36%"}, {"frequency_cm-1": 264, "symmetry": "Ag", "relative_intensity": null, "raman_active": true, "kinetic_energy": "Sc 58%, O 34%"}, {"frequency_cm-1": 267, "symmetry": "B3u (∥ a)", "relative_intensity": 28, "raman_active": false, "kinetic_energy": "O 81%"}, {"frequency_cm-1": 268, "symmetry": "Au", "relative_intensity": null, "raman_active": false, "kinetic_energy": "Sc 61%, O 38%"}, {"frequency_cm-1": 271, "symmetry": "B1u (∥ c)", "relative_intensity": 6, "raman_active": false, "kinetic_energy": "Sc 65%, Se 22%"}, {"frequency_cm-1": 271, "symmetry": "B3g", "relative_intensity": null, "raman_active": true, "kinetic_energy": "O 50%, Sc 47%"}, {"frequency_cm-1": 273, "symmetry": "B3u (∥ a)", "relative_intensity": 1, "raman_active": false, "kinetic_energy": "Sc 62%, O 33%"}, {"frequency_cm-1": 280, "symmetry": "B2u (∥ b)", "relative_intensity": 66, "raman_active": false, "kinetic_energy": "Sc 68%, O 32%"}, {"frequency_cm-1": 282, "symmetry": "B1g", "relative_intensity": null, "raman_active": true, "kinetic_energy": "O 95%", "motion": "turns SeO₃ groups"}, {"frequency_cm-1": 285, "symmetry": "B3g", "relative_intensity": null, "raman_active": true, "kinetic_energy": "O 79%, Sc 20%"}, {"frequency_cm-1": 288, "symmetry": "B2g", "relative_intensity": null, "raman_active": true, "kinetic_energy": "O 46%, Sc 45%"}, {"frequency_cm-1": 288, "symmetry": "B3u (∥ a)", "relative_intensity": 32, "raman_active": false, "kinetic_energy": "Sc 64%, O 25%"}, {"frequency_cm-1": 309, "symmetry": "Ag", "relative_intensity": null, "raman_active": true, "kinetic_energy": "O 51%, Sc 46%"}, {"frequency_cm-1": 335, "symmetry": "B1u (∥ c)", "relative_intensity": 8, "raman_active": false, "kinetic_energy": "O 81%", "motion": "bends SeO₃ groups"}, {"frequency_cm-1": 335, "symmetry": "B2g", "relative_intensity": null, "raman_active": true, "kinetic_energy": "O 46%, Sc 35%, Se 20%"}, {"frequency_cm-1": 352, "symmetry": "B3u (∥ a)", "relative_intensity": 0, "raman_active": false, "kinetic_energy": "O 76%", "motion": "bends SeO₃ groups"}, {"frequency_cm-1": 354, "symmetry": "B2g", "relative_intensity": null, "raman_active": true, "kinetic_energy": "O 70%, Sc 29%", "motion": "bends SeO₃ groups"}, {"frequency_cm-1": 361, "symmetry": "Ag", "relative_intensity": null, "raman_active": true, "kinetic_energy": "O 78%", "motion": "bends SeO₃ groups"}, {"frequency_cm-1": 367, "symmetry": "B1u (∥ c)", "relative_intensity": 4, "raman_active": false, "kinetic_energy": "O 65%, Sc 28%", "motion": "bends SeO₃ groups"}, {"frequency_cm-1": 375, "symmetry": "B1g", "relative_intensity": null, "raman_active": true, "kinetic_energy": "O 84%", "motion": "bends SeO₃ groups"}, {"frequency_cm-1": 378, "symmetry": "B3g", "relative_intensity": null, "raman_active": true, "kinetic_energy": "O 88%", "motion": "bends SeO₃ groups"}, {"frequency_cm-1": 379, "symmetry": "Au", "relative_intensity": null, "raman_active": false, "kinetic_energy": "O 82%", "motion": "bends SeO₃ groups"}, {"frequency_cm-1": 385, "symmetry": "B2u (∥ b)", "relative_intensity": 0, "raman_active": false, "kinetic_energy": "O 89%", "motion": "bends SeO₃ groups"}, {"frequency_cm-1": 389, "symmetry": "Ag", "relative_intensity": null, "raman_active": true, "kinetic_energy": "O 77%", "motion": "bends SeO₃ groups"}, {"frequency_cm-1": 389, "symmetry": "B2g", "relative_intensity": null, "raman_active": true, "kinetic_energy": "O 75%", "motion": "bends SeO₃ groups"}, {"frequency_cm-1": 402, "symmetry": "B1g", "relative_intensity": null, "raman_active": true, "kinetic_energy": "O 74%, Sc 17%", "motion": "bends SeO₃ groups"}, {"frequency_cm-1": 405, "symmetry": "Au", "relative_intensity": null, "raman_active": false, "kinetic_energy": "O 79%", "motion": "bends SeO₃ groups"}, {"frequency_cm-1": 408, "symmetry": "B3g", "relative_intensity": null, "raman_active": true, "kinetic_energy": "O 77%", "motion": "bends SeO₃ groups"}, {"frequency_cm-1": 409, "symmetry": "B2u (∥ b)", "relative_intensity": 6, "raman_active": false, "kinetic_energy": "O 79%", "motion": "bends SeO₃ groups"}, {"frequency_cm-1": 418, "symmetry": "B3u (∥ a)", "relative_intensity": 3, "raman_active": false, "kinetic_energy": "O 91%", "motion": "bends SeO₃ groups"}, {"frequency_cm-1": 426, "symmetry": "B1u (∥ c)", "relative_intensity": 2, "raman_active": false, "kinetic_energy": "O 83%", "motion": "bends SeO₃ groups"}, {"frequency_cm-1": 440, "symmetry": "B1u (∥ c)", "relative_intensity": 8, "raman_active": false, "kinetic_energy": "O 64%, Se 27%", "motion": "bends SeO₃ groups"}, {"frequency_cm-1": 440, "symmetry": "Ag", "relative_intensity": null, "raman_active": true, "kinetic_energy": "O 65%, Se 27%", "motion": "bends SeO₃ groups"}, {"frequency_cm-1": 472, "symmetry": "B3u (∥ a)", "relative_intensity": 1, "raman_active": false, "kinetic_energy": "O 76%, Se 22%", "motion": "bends SeO₃ groups"}, {"frequency_cm-1": 473, "symmetry": "B2g", "relative_intensity": null, "raman_active": true, "kinetic_energy": "O 71%, Se 22%", "motion": "bends SeO₃ groups"}, {"frequency_cm-1": 518, "symmetry": "B3u (∥ a)", "relative_intensity": 4, "raman_active": false, "kinetic_energy": "O 73%, Se 17%", "motion": "bends SeO₃ groups"}, {"frequency_cm-1": 519, "symmetry": "B1u (∥ c)", "relative_intensity": 21, "raman_active": false, "kinetic_energy": "O 75%, Se 17%", "motion": "bends SeO₃ groups"}, {"frequency_cm-1": 531, "symmetry": "Ag", "relative_intensity": null, "raman_active": true, "kinetic_energy": "O 81%", "motion": "bends SeO₃ groups"}, {"frequency_cm-1": 533, "symmetry": "B2g", "relative_intensity": null, "raman_active": true, "kinetic_energy": "O 81%", "motion": "bends SeO₃ groups"}, {"frequency_cm-1": 696, "symmetry": "B2u (∥ b)", "relative_intensity": 87, "raman_active": false, "kinetic_energy": "O 79%, Se 20%", "motion": "stretches Se–O antisymmetrically"}, {"frequency_cm-1": 697, "symmetry": "Au", "relative_intensity": null, "raman_active": false, "kinetic_energy": "O 79%, Se 20%", "motion": "stretches Se–O antisymmetrically"}, {"frequency_cm-1": 698, "symmetry": "B3u (∥ a)", "relative_intensity": 100, "raman_active": false, "kinetic_energy": "O 80%, Se 20%", "motion": "stretches Se–O antisymmetrically"}, {"frequency_cm-1": 704, "symmetry": "B3g", "relative_intensity": null, "raman_active": true, "kinetic_energy": "O 78%, Se 21%", "motion": "stretches Se–O antisymmetrically"}, {"frequency_cm-1": 705, "symmetry": "B1g", "relative_intensity": null, "raman_active": true, "kinetic_energy": "O 78%, Se 21%", "motion": "stretches Se–O antisymmetrically"}, {"frequency_cm-1": 713, "symmetry": "Ag", "relative_intensity": null, "raman_active": true, "kinetic_energy": "O 81%, Se 18%", "motion": "stretches Se–O antisymmetrically"}, {"frequency_cm-1": 716, "symmetry": "B2u (∥ b)", "relative_intensity": 33, "raman_active": false, "kinetic_energy": "O 83%, Se 17%", "motion": "stretches Se–O antisymmetrically"}, {"frequency_cm-1": 716, "symmetry": "B3g", "relative_intensity": null, "raman_active": true, "kinetic_energy": "O 83%, Se 17%", "motion": "stretches Se–O antisymmetrically"}, {"frequency_cm-1": 719, "symmetry": "Au", "relative_intensity": null, "raman_active": false, "kinetic_energy": "O 82%, Se 17%", "motion": "stretches Se–O antisymmetrically"}, {"frequency_cm-1": 719, "symmetry": "B1g", "relative_intensity": null, "raman_active": true, "kinetic_energy": "O 82%, Se 18%", "motion": "stretches Se–O antisymmetrically"}, {"frequency_cm-1": 720, "symmetry": "B2g", "relative_intensity": null, "raman_active": true, "kinetic_energy": "O 81%, Se 18%", "motion": "stretches Se–O antisymmetrically"}, {"frequency_cm-1": 724, "symmetry": "B1u (∥ c)", "relative_intensity": 24, "raman_active": false, "kinetic_energy": "O 84%, Se 16%", "motion": "stretches Se–O antisymmetrically"}, {"frequency_cm-1": 732, "symmetry": "Ag", "relative_intensity": null, "raman_active": true, "kinetic_energy": "O 84%, Se 16%", "motion": "stretches Se–O antisymmetrically"}, {"frequency_cm-1": 797, "symmetry": "B1u (∥ c)", "relative_intensity": 8, "raman_active": false, "kinetic_energy": "O 85%", "motion": "stretches Se–O"}, {"frequency_cm-1": 804, "symmetry": "B3u (∥ a)", "relative_intensity": 0, "raman_active": false, "kinetic_energy": "O 90%", "motion": "stretches Se–O symmetrically"}, {"frequency_cm-1": 809, "symmetry": "B1u (∥ c)", "relative_intensity": 0, "raman_active": false, "kinetic_energy": "O 87%", "motion": "stretches Se–O"}, {"frequency_cm-1": 809, "symmetry": "B2g", "relative_intensity": null, "raman_active": true, "kinetic_energy": "O 90%", "motion": "stretches Se–O symmetrically"}, {"frequency_cm-1": 811, "symmetry": "Ag", "relative_intensity": null, "raman_active": true, "kinetic_energy": "O 90%", "motion": "stretches Se–O symmetrically"}, {"frequency_cm-1": 850, "symmetry": "B3u (∥ a)", "relative_intensity": 4, "raman_active": false, "kinetic_energy": "O 87%", "motion": "stretches Se–O antisymmetrically"}, {"frequency_cm-1": 857, "symmetry": "B2g", "relative_intensity": null, "raman_active": true, "kinetic_energy": "O 89%", "motion": "stretches Se–O"}, {"frequency_cm-1": 872, "symmetry": "B3u (∥ a)", "relative_intensity": 3, "raman_active": false, "kinetic_energy": "O 91%", "motion": "stretches Se–O"}, {"frequency_cm-1": 880, "symmetry": "B2g", "relative_intensity": null, "raman_active": true, "kinetic_energy": "O 89%", "motion": "stretches Se–O"}, {"frequency_cm-1": 885, "symmetry": "Ag", "relative_intensity": null, "raman_active": true, "kinetic_energy": "O 92%", "motion": "stretches Se–O symmetrically"}, {"frequency_cm-1": 886, "symmetry": "B1u (∥ c)", "relative_intensity": 5, "raman_active": false, "kinetic_energy": "O 92%", "motion": "stretches Se–O symmetrically"}]}, "structure": {"cell": {"a": 17.629, "b": 5.629, "c": 7.015}, "sites": [["Cs", "4c", 0.1064, 0.25, 0.1299], ["Sc", "4c", 0.3705, 0.25, 0.1465], ["Se", "4c", 0.0314, 0.25, 0.6091], ["Se", "4c", 0.2505, 0.25, 0.5844], ["O", "4c", 0.315, 0.25, 0.405], ["O", "4c", 0.4348, 0.25, 0.8848], ["O", "8d", 0.0524, 0.0139, 0.7518], ["O", "8d", 0.1953, 0.0164, 0.5209]], "relaxed_in": "r²SCAN", "starting_structure": "a measured one from the Crystallography Open Database"}, "ground_state": {"method": "r²SCAN", "program": "dft", "energy_above_hull_meV_per_atom": 0, "magnetic_order": "none"}, "notes_on_the_results": {"notes": ["The second strongest line, at 696 cm⁻¹, is 87% as strong as the strongest, so a small error could make them change places.", "The Born charges, as means over directions and each element's atoms, are 1.35 for Cs, 4.41 for Sc, 2.74 for Se and −1.87 for O. A line's dipole needn't follow from the mean Born charges, since their principal values run from 3.34 to 5.05 for Sc, from 1.26 to 3.55 for Se and from −4.13 to −0.88 for O.", "The polar mode at 11 cm⁻¹ is so soft that a small error in the forces would move it far.", "The lowest vibration at Γ, at 11 cm⁻¹, is too near zero to tell whether the crystal would distort."]}, "run_times": {"this_property": ["r²SCAN DFPT Γ-point phonons, permittivity and Born charges with their ground state (40 atoms, 16 k-points, further k-points of its own for the field's response): 8 s on one H100 GPU."]}}